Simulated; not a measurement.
{"formula": "RbBr", "space_group": "Fm-3m", "property": "relaxed structure and ground state", "method": {"name": "vdW-DF-cx", "program": "VASP 6.6.1", "in_general": "The crystal is relaxed with density functional theory in VASP, a plane-wave PAW code, using vdW-DF-cx, a nonlocal van der Waals functional, with spin. DFT starts from a learned potential's guess (PET-MAD or PET-OMat) where that lies near the starting structure, and from the starting structure too where the guess goes far. A few collinear magnetic orders are tried wherever a moment survives, and the relaxation keeps the starting symmetry unless such an order lowers it. All this is at 0 K, for perfectly ordered crystals, without zero-point energy, spin–orbit coupling or a Hubbard U. VASP gives the energies, forces and stresses, and our own optimiser moves the atoms and the cell, with the stress corrected for the finite cutoff."}, "values": {"volume_Å3_per_atom": 40.92, "density_g_per_cm3": 3.36, "formation_energy_eV_per_atom": -1.8, "band_gap_eV": 4.39, "least_direct_gap_eV": 4.39, "magnetic_order": "none"}, "structure": {"cell": {"a": 6.892}, "sites": [["Rb", "4a", 0, 0, 0], ["Br", "4b", 0.5, 0.5, 0.5]], "relaxed_in": "vdW-DF-cx", "starting_structure": "a measured one from the Crystallography Open Database", "before_relaxation": {"space_group": "Fm-3m", "cell": {"a": 6.877}, "sites": [["Rb", "4a", 0, 0, 0], ["Br", "4b", 0.5, 0.5, 0.5]]}}, "measured": ["Measured at an unlisted temperature: a = 6.877 Å (source paper unknown; COD 9009737). That cell is probably in the old kX units, and so may be 0.2% too short. The relaxed volume is 0.7% larger.", "That cell is probably in kX units, and so 0.2% too short, which makes its volume 0.6% too small."], "notes_on_the_results": {"notes": ["Relaxed RbBr: space group Fm-3m, 2 atoms in the primitive cell, 40.92 Å³ per atom, 3.36 g/cm³", "Neighbours: Rb has 6 Br at 3.45 Å [RbBr₆ octahedron]. Br has 6 Rb at 3.45 Å.", "Formation energy: −1.800 eV per atom, from bcc Rb (space group Im-3m) and solid Br₂ (space group Cmce).", "Magnetism: no moments survive from a start with parallel spins.", "Band gap (vdW-DF-cx): 4.39 eV, direct, at Γ."]}, "run_times": {"this_calculation": ["VASP, vdW-DF-cx single point (2 atoms, 4×4×4 k-mesh, spin-polarised, light settings): 18 s on 16 vCPUs (AMD EPYC).", "The learned potential PET-OMat, finite-difference Hessian to precondition DFT's relaxation, 2 runs (2 atoms): 7 to 9 s each on 4 vCPUs (AMD EPYC).", "VASP, vdW-DF-cx relaxation, 2 runs (2 atoms, 3 steps): 41 s (4×4×4 k-mesh) and 2.1 min (6×6×6 k-mesh) on 16 vCPUs (AMD EPYC).", "VASP, vdW-DF-cx single point with band energies (2 atoms, 5×5×5 k-mesh, bands at 49 k-points): 23 s on 16 vCPUs (AMD EPYC).", "Together these used 57 vCPU-minutes."]}}